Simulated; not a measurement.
{"formula": "Ta5Ga3B", "space_group": "P6_3/mcm", "property": "relaxed structure and formation energy", "method": {"name": "r²SCAN", "program": "dft", "known_error": "On alloys and other crystals with few anions or none in our tests, it missed measured formation enthalpies by 0.05 eV per atom and volumes by 1.5% on average. Its competing phases and elements may have used any of our builds. Put on one zero, their energies agreed within 0.13 meV per atom in nine of ten, but about one magnetic run in fifty ended in another state."}, "notes": ["A learned potential took the relaxation's first steps, and DFT finished it. No distortion of lower symmetry was looked for, except any that an order of spins or orbitals brings, so the crystal may be unstable against one.", "The values with spin–orbit coupling rest on a further run, with no atom moved. All the others leave it out.", "The hull is built from a list of measured and predicted phases of these elements, in the same method. Most of those were relaxed by a learned potential and then loosely by DFT, which in a few left the potential's cell as it was.", "In our tests the cohesive energies of 22 transition metals missed by 0.4 eV per atom on average, and a compound carries its elements' errors in proportion.", "The states at the Fermi level are averaged over about 0.1 eV.", "A label such as Ta1 counts that element's sites, in the structure's order.", "Our list of phases has no other structure of this formula, so none was compared.", "The relaxed crystal is itself among the listed phases, one from the Materials Project."], "values": {"formation_energy_eV_per_atom": -0.499, "energy_above_hull_meV_per_atom": 0, "cohesive_energy_eV_per_atom": 6.55, "band_gap_eV": 0.0, "states_at_fermi_level_per_eV_per_atom": 0.24, "unenhanced_sommerfeld_coefficient_mJ_per_K2_per_mol_of_atoms": 0.57, "density_g_per_cm3": 13.59, "volume_Å3_per_atom": 15.27, "magnetic_order": "none", "formation_energy_with_spin_orbit_eV_per_atom": -0.506, "band_gap_with_spin_orbit_eV": 0.0, "states_at_fermi_level_with_spin_orbit_per_eV_per_atom": 0.25, "dimensions_of_bonding": 3, "is_polar": false, "nearest_neighbours_Å": {"Ta–B": 2.3, "Ta–Ta": 2.65, "Ta–Ga": 2.71}, "neighbours": {"Ta1": "8 Ta (2 at 2.65 and 6 at 3.27 Å) and 6 Ga at 2.71 Å", "Ta2": "2 B at 2.30 Å (70° apart), 5 Ga (2 at 2.71, 1 at 2.75 and 2 at 2.92 Å) and 10 Ta (4 at 3.25, 2 at 3.26 and 4 at 3.27 Å)", "Ga": "9 Ta (6 at 2.71, 1 at 2.75 and 2 at 2.92 Å) and 2 Ga at 3.06 Å", "B": "6 Ta at 2.30 Å [BTa₆ octahedron]"}, "lowest_mixture_of_other_formulas": [{"formula": "Ta3Ga2", "space_group": "P4/mbm", "share_of_atoms": 0.709, "formation_energy_eV_per_atom": -0.364, "structure_is_from": "the Materials Project"}, {"formula": "TaB", "space_group": "Cmcm", "share_of_atoms": 0.222, "formation_energy_eV_per_atom": -0.884, "structure_is_from": "the Materials Project"}, {"formula": "Ta5Ga13", "space_group": "Cmmm", "share_of_atoms": 0.069, "formation_energy_eV_per_atom": -0.232, "structure_is_by_analogy": true}], "energy_above_that_mixture_meV_per_atom": -28}, "structure": {"cell": {"a": 7.733, "c": 5.308}, "sites": [["Ta", "4d", "1/3", "2/3", 0], ["Ta", "6g", 0.2431, 0, 0.25], ["Ga", "6g", 0.5982, 0, 0.25], ["B", "2b", 0, 0, 0]], "relaxed_in": "r²SCAN", "before_relaxation": {"source": "a calculated one from the Materials Project", "space_group": "P6_3/mcm", "cell": {"a": 7.738, "c": 5.309}, "sites": [["Ta", "4d", "1/3", "2/3", 0], ["Ta", "6g", 0.2431, 0, 0.25], ["Ga", "6g", 0.5983, 0, 0.25], ["B", "2b", 0, 0, 0]]}}, "notes_on_the_results": {"notes": ["The formation energy is relative to bcc Ta, α-Ga and α-rhombohedral B.", "No lower state came from starting with parallel spins.", "Its electrons could fill whole bands, but these overlap the next by at least 0.79 eV."]}, "run_times": {"relaxation_and_ground_state": ["r²SCAN single point, 5 runs (18 atoms): from 7 s (175 k-points, light settings) to 40 s (175 k-points, spin-polarised, light settings) on 4 vCPUs, summing to 1.8 min.", "r²SCAN relaxation (18 atoms, 175 k-points, 5 steps): 46 s on 4 vCPUs (Intel Xeon Platinum 8488C).", "r²SCAN single point with band energies (18 atoms, 200 k-points, bands at 104 k-points): 36 s on 4 vCPUs (Intel Xeon 6975P-C).", "r²SCAN single point with density of states (18 atoms, 96 k-points, 768-point k-mesh for the density of states): 50 s on 4 vCPUs (Intel Xeon Platinum 8488C).", "r²SCAN+SOC single point with density of states (18 atoms, 96 k-points, 768-point k-mesh for the density of states): 25 s on 16 vCPUs (AMD EPYC).", "Together these used 23 vCPU-minutes."]}}